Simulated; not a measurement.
{"formula": "Cs2HgCl4", "space_group": "Pnma", "property": "band gap", "method": {"name": "HSE06, without phonons or spin–orbit coupling, but for the values that name the coupling", "program": "dft"}, "notes": ["The change that spin–orbit coupling makes to the gap is from HSE06 made self-consistent with it."], "values": {"band_gap_eV": 4.23, "gap_type": "direct", "valence_top_at": "Γ", "conduction_bottom_at": "Γ", "least_direct_gap_eV": 4.23, "band_gap_with_spin_orbit_eV": 4.22, "least_direct_gap_with_spin_orbit_eV": 4.22}, "structure": {"cell": {"a": 9.869, "b": 7.432, "c": 13.136}, "sites": [["Cs", "4c", 0.0186, 0.25, 0.1713], ["Cs", "4c", 0.3849, 0.25, 0.9145], ["Hg", "4c", 0.2877, 0.25, 0.577], ["Cl", "4c", 0.0351, 0.25, 0.9024], ["Cl", "4c", 0.1777, 0.25, 0.4036], ["Cl", "8d", 0.1729, 0.5171, 0.6544]], "relaxed_in": "r²SCAN+rVV10", "starting_structure": "a calculated one from the Materials Project"}, "ground_state": {"method": "r²SCAN+rVV10", "program": "dft", "energy_above_hull_meV_per_atom": 17, "band_gap_eV": 3.35, "band_gap_with_spin_orbit_eV": 3.33, "magnetic_order": "none"}, "notes_on_the_results": {"notes": ["The remaining notes are on the crystal's structure and ground state.", "The crystal's relaxation began in space group P2_12_12_1 with 28 atoms in the primitive cell, and ended within 0.03 Å of the higher symmetry of space group Pnma.", "The crystal lies 17 meV per atom above another structure of this formula, one built by analogy with a form of Cs₂CdCl₄, in space group I4/mmm."], "on_the_method": {"known_error": "In our tests on ten ionic halides to which it gave 4 to 6 eV, HSE06 was 1.1 to 2.6 eV narrower than the measured band gap."}}, "run_times": {"this_property": ["HSE06 single point with band energies (28 atoms, 8 k-points, bands at 4 k-points): 40 s on 32 vCPUs (AMD EPYC).", "HSE06 single point (28 atoms, 4 k-points): 16 s on 32 vCPUs (AMD EPYC).", "HSE06+SOC single point (28 atoms, 4 k-points): 80 s on 32 vCPUs (AMD EPYC).", "Together these used 73 vCPU-minutes."]}}